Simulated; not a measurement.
{"material": "Rh₂Si on CdTe(001)", "family": "semiconductors under one contact", "design": {"semiconductor": "CdTe", "face": "(001)", "contact": "Rh2Si"}, "name": "Rh₂Si on CdTe(001)", "semiconductor": "CdTe", "semiconductor_face": "(001)", "contact": "Rh2Si", "contact_structure": "Co₂Si type", "contact_space_group": "Pnma", "spin": "none, so any magnetic order is left out", "terminating_element": null, "segregated_element": null, "method": "Periodic cells of alternating semiconductor and contact, each with two interfaces and its own orientation of the contact, which takes the strain. The learned potential PET-MAD chose each cell's endings and arrangement. Our DFT code then relaxed all but the semiconductor's middle in r²SCAN (PAW, 480 eV). A barrier joins r²SCAN's Fermi level to the bulk's HSE06 band edges through the electrostatic potential in that middle, with spin–orbit coupling in the valence edge. It and the interface energy are means of the cell's two interfaces. The interface energy is against the bulk semiconductor and the strained contact, whose strain energy is the learned potential's, at the chemical potentials given, which are in the middle of any range that is left free, and against the pure element for any added atoms. That with no reservoir has each cell at the potentials that favour it least, of those that the two crystals allow. A relaxation has settled once its forces are under 0.12 eV/Å and the next step promises under 0.03 eV, or once they are under 0.35 eV/Å and two steps have gained under 0.03 eV.", "check_against_measurements": {"summary": "The calculated electron barriers were compared with 84 published values, for cleanly laid metals and a few silicides on 16 semiconductors, and their difference between two semiconductors under one contact was 0.42 eV off (root mean square), or 0.38 eV without two partly finished cases. Diamond, SiC, GaN and ZnO were then set aside, as their barriers had been 0.6 to 1.2 eV off in separate checks of changing the contact, and on the other eleven it was 0.30 eV off, against 0.58 eV for predicting none, with barriers that were 0.16 eV too low on average, and nearly 0.4 eV on ZnS, ZnTe and CdTe. The difference between two contacts on one III–V crystal was worse than predicting none, and so was that between two nitrides or other such compounds on Si or Ge. On Ge, counting a later comparison, six of the seven contacts that were calculated under 0.35 eV measure 0.49 to 0.60. The ordered alloys, InAs, GaSb, AlSb, AlP, BP, BAs, BeTe, CdSe, the polar faces of CdS, compound contacts on any of these but Si and Ge, hole barriers, interface energies and the effect of changing the face are unchecked.", "properties": {"electron barrier": {"bar": "missed, with an error in a change of 0.42 eV, against a bar of 0.40 and 1.50 for predicting no change, once two partly finished cases are counted", "least_change_taken_as_resolved": "0.45 eV"}}, "failed": {"a barrier's change between two contacts on one III–V crystal": "an error in a change of 0.22 eV, against a bar of 0.40 and 0.17 for predicting no change", "a barrier's change between two nitrides or other such compounds on Si or Ge": "an error in a change of 0.36 eV, against a bar of 0.40 and 0.26 for predicting no change"}}, "notes": ["every interface is clean and at 0 K; the search lets the outer 3 to 4 Å of each crystal mix, which for a reactive metal can take up most or all of the contact, as that may be only 11 Å thick", "the search is short and can miss the lowest arrangement, and the barriers have no image lowering or band bending", "the k-mesh is shifted to leave out the zone's centre, so states at a band's very edge aren't sampled; a negative barrier means that the Fermi level lies in the band, and its size is rough", "VASP supplied the band edges' small steps from the k-mesh to the true extrema, and the spin–orbit shift"], "caution": "Some of these results are doubtful; see the notes after them.", "electron_barrier_eV": 0.75, "hole_barrier_eV": 0.49, "hse06_band_gap_eV": 1.24, "interface_energy_J_per_m2": 1.16, "interface_energy_with_no_reservoir_J_per_m2": 1.41, "values_are": "means over the cells", "cells_without_a_result": 0, "barrier_standard_error_eV": 0.1, "barrier_standard_error_is": "from the 0.14 eV by which such a contact's cells usually scatter", "chemical_potentials_against_the_elements_eV": {"Cd": -0.57, "Te": -0.57, "Rh": -0.56, "Si": -1.12}, "cells": [{"contact_face": "(100)", "contact_strains_percent": [-0.4, -6.5], "area_angstrom2": 107.6, "formula": "Cd35Rh81Si40Te42", "electron_barrier_eV": 0.7, "hole_barrier_eV": 0.54, "interface_energy_J_per_m2": 1.19, "rough_electron_barriers_at_the_semiconductors_upper_and_lower_faces_from_the_field_in_its_middle_eV": [0.76, 0.64], "k_mesh": [4, 4, 1], "largest_force_eV_per_angstrom": 0.072, "relaxation_settled": true, "thickest_mixed_layer_angstrom": 0.0, "contact_atoms": 121, "contact_atoms_over_3.6_angstrom_from_the_semiconductors": 85, "structure_from_the_learned_potential": {"lattice_angstrom": [[4.639, 9.278, 0.0], [-9.278, 4.639, 0.0], [4.005, -1.822, 39.864]], "species": ["Rh", "Rh", "Rh", "Rh", "Rh", "Rh", "Rh", "Rh", "Rh", "Rh", "Rh", "Rh", "Si", "Si", "Si", "Si", "Si", "Si", "Si", "Si", "Rh", "Rh", "Rh", "Rh", "Rh", "Rh", "Rh", "Rh", "Te", "Te", "Cd", "Te", "Te", "Cd", "Cd", "Te", "Cd", "Cd", "Te", "Te", "Te", "Te", "Te", "Cd", "Cd", "Cd", "Cd", "Cd", "Te", "Te", "Te", "Te", "Te", "Cd", "Cd", "Cd", "Cd", "Cd", "Te", "Te", "Te", "Te", "Te", "Cd", "Cd", "Cd", "Cd", "Cd", "Te", "Te", "Te", "Te", "Te", "Cd", "Cd", "Cd", "Cd", "Cd", "Te", "Te", "Te", "Te", "Te", "Cd", "Cd", "Cd", "Cd", "Cd", "Te", "Te", "Te", "Te", "Te", "Cd", "Cd", "Cd", "Te", "Te", "Te", "Te", "Cd", "Te", "Te", "Te", "Cd", "Rh", "Rh", "Rh", "Rh", "Rh", "Rh", "Rh", "Rh", "Rh", "Si", "Si", "Si", "Si", "Si", "Si", "Si", "Si", "Rh", "Rh", "Rh", "Rh", "Rh", "Rh", "Rh", "Rh", "Rh", "Rh", "Rh", "Rh", "Rh", "Rh", "Rh", "Rh", "Si", "Si", "Si", "Si", "Si", "Si", "Si", "Si", "Rh", "Rh", "Rh", "Rh", "Rh", "Rh", "Rh", "Rh", "Rh", "Rh", "Rh", "Rh", "Rh", "Rh", "Rh", "Rh", "Si", "Si", "Si", "Si", "Si", "Si", "Si", "Si", "Rh", "Rh", "Rh", "Rh", "Rh", "Rh", "Rh", "Rh", "Rh", "Rh", "Rh", "Rh", "Rh", "Rh", "Rh", "Rh", "Si", "Si", "Si", "Si", "Si", "Si", "Si", "Si", "Rh", "Rh", "Rh", "Rh"], "cartesian_positions_angstrom": [[2.788, 6.041, -15.326], [-0.708, 4.966, -15.289], [-4.266, 3.782, -15.287], [-3.072, 11.85, -15.29], [-3.998, 8.918, -14.914], [-0.549, 10.18, -14.842], [-1.657, 2.079, -14.846], [-7.516, 7.699, -14.852], [-6.599, 4.967, -14.323], [3.769, 8.364, -14.166], [-2.988, 6.326, -14.069], [0.486, 7.346, -13.924], [1.558, 9.587, -13.825], [1.25, 5.077, -13.815], [-1.802, 8.394, -13.796], [-2.477, 4.027, -13.729], [-5.283, 6.983, -13.687], [0.448, 1.146, -13.672], [-4.611, 10.923, -13.68], [-1.304, 12.162, -13.536], [-3.794, 2.276, -12.79], [-2.545, 10.324, -12.797], [-5.872, 9.15, -12.794], [-0.299, 3.597, -12.72], [-4.667, 4.867, -12.475], [-3.458, 13.035, -12.373], [-1.374, 0.92, -12.204], [-7.132, 6.54, -12.192], [-1.14, 6.176, -12.175], [2.384, 7.714, -11.986], [-4.47, 7.24, -11.003], [1.665, 4.046, -10.912], [-2.217, 2.961, -10.865], [-0.922, 10.579, -10.709], [-4.189, 10.32, -10.672], [-6.396, 4.622, -10.568], [4.515, 9.405, -9.954], [0.018, 4.68, -8.463], [-4.704, 11.73, -8.284], [-0.01, 7.331, -8.297], [-4.483, 7.558, -8.244], [-0.082, 11.627, -8.239], [0.03, 2.074, -7.824], [2.25, 6.967, -6.578], [-2.518, 2.283, -6.509], [-2.273, 6.975, -6.587], [-2.356, 11.577, -6.606], [-6.662, 6.928, -6.565], [2.32, 9.278, -4.92], [-2.32, 4.639, -4.92], [-2.32, 9.278, -4.92], [-6.959, 4.639, -4.92], [-6.959, 9.278, -4.92], [-4.639, 9.278, -3.28], [0.0, 0.0, -3.28], [0.0, 4.639, -3.28], [0.0, 9.278, -3.28], [-4.639, 4.639, -3.28], [-4.639, 11.598, -1.64], [0.0, 2.32, -1.64], [0.0, 6.959, -1.64], [0.0, 11.598, -1.64], [-4.639, 6.959, -1.64], [-2.32, 6.959, 0.0], [-2.32, 11.598, 0.0], [-6.959, 6.959, 0.0], [2.32, 6.959, 0.0], [-2.32, 2.32, 0.0], [-2.32, 9.278, 1.64], [-6.959, 4.639, 1.64], [-6.959, 9.278, 1.64], [2.32, 9.278, 1.64], [-2.32, 4.639, 1.64], [0.0, 4.639, 3.28], [0.0, 9.278, 3.28], [-4.639, 4.639, 3.28], [-4.639, 9.278, 3.28], [0.0, 0.0, 3.28], [0.0, 6.959, 4.92], [0.0, 11.598, 4.92], [-4.639, 6.959, 4.92], [-4.639, 11.598, 4.92], [0.0, 2.32, 4.92], [-6.943, 6.915, 6.644], [2.323, 6.968, 6.636], [-2.328, 2.09, 6.436], [-2.302, 7.234, 6.528], [-2.309, 11.519, 6.582], [-2.473, 4.626, 7.789], [-7.304, 4.553, 8.141], [2.6, 9.292, 8.231], [-2.418, 9.319, 8.397], [-6.858, 9.265, 8.491], [0.14, 9.488, 9.465], [-4.811, 4.644, 9.247], [-0.206, 4.47, 9.284], [0.084, 0.236, 11.369], [-5.156, 6.379, 11.402], [-1.772, 6.708, 11.456], [1.66, 7.598, 11.506], [-6.394, 9.052, 11.537], [-4.33, 2.519, 11.567], [-3.278, 10.702, 11.7], [-0.447, 3.078, 11.78], [-6.9, 4.803, 12.929], [0.986, 9.709, 12.934], [-2.441, 8.666, 13.031], [3.504, 8.209, 13.263], [-3.399, 5.869, 13.332], [-0.012, 6.932, 13.337], [-2.496, 3.072, 13.42], [-1.436, 11.394, 13.522], [0.953, 4.284, 13.597], [-4.903, 10.099, 13.627], [2.242, 6.147, 14.395], [-1.247, 4.98, 14.407], [-4.625, 3.881, 14.451], [-1.833, 0.985, 14.45], [-3.613, 11.946, 14.48], [-4.169, 7.957, 14.512], [-0.675, 9.145, 14.54], [-7.694, 7.005, 14.672], [-8.838, 4.956, 15.011], [-5.544, 6.058, 15.044], [1.523, 8.256, 15.156], [-1.918, 7.125, 15.224], [0.624, 11.111, 15.56], [-0.649, 2.972, 15.648], [-2.836, 9.96, 15.646], [-6.336, 8.8, 15.701], [0.422, 5.831, 16.003], [-6.54, 3.574, 15.993], [-3.098, 4.763, 16.039], [-5.409, 11.738, 16.047], [-4.037, 7.562, 16.83], [-7.508, 6.412, 16.914], [-0.523, 8.737, 16.869], [2.956, 9.878, 16.795], [-4.725, 9.732, 17.361], [1.042, 3.944, 17.376], [-1.246, 10.895, 17.329], [-2.418, 2.754, 17.38], [-1.853, 6.849, 17.54], [-5.328, 5.642, 17.398], [1.654, 8.01, 17.503], [-8.782, 4.487, 17.369], [-1.128, 4.646, 18.028], [-4.58, 3.46, 17.982], [2.377, 5.813, 18.014], [-3.416, 11.591, 17.972], [-2.548, 8.885, 18.741], [-5.994, 7.74, 18.756], [0.989, 10.081, 18.731], [-0.238, 1.945, 18.736], [-3.505, 5.854, 19.021], [-6.932, 4.676, 19.043], [0.044, 7.01, 19.032], [3.556, 8.211, 19.012], [-4.851, 10.098, 19.725], [0.947, 4.301, 19.738], [-1.38, 11.228, 19.707], [-2.55, 3.155, 19.767], [-4.147, 7.915, 20.334], [-7.614, 6.763, 20.304], [-0.652, 9.066, 20.279], [-1.804, 0.975, 20.316], [-1.218, 5.008, 20.399], [-4.738, 3.854, 20.351], [2.259, 6.167, 20.384], [-3.55, 11.986, 20.344], [-1.962, 7.166, 20.922], [-5.456, 6.021, 20.951], [1.533, 8.355, 20.91], [-8.912, 4.898, 20.951], [-2.9, 9.929, 21.658], [-6.333, 8.783, 21.665], [0.57, 11.104, 21.667], [-0.526, 3.005, 21.685], [-3.124, 4.814, 21.99], [-6.602, 3.649, 21.931], [0.402, 5.991, 22.0], [-5.415, 11.803, 21.908], [-4.003, 7.516, 22.681], [-7.494, 6.424, 22.693], [-0.531, 8.71, 22.619], [2.937, 9.887, 22.652], [-4.692, 9.699, 23.334], [1.103, 3.969, 23.351], [-1.308, 10.873, 23.264], [-2.452, 2.807, 23.204], [-1.826, 6.809, 23.27], [-5.329, 5.66, 23.297], [1.641, 8.01, 23.268], [-8.802, 4.558, 23.314], [-1.086, 4.678, 23.908], [-4.679, 3.477, 23.897], [2.461, 5.868, 23.878], [-3.493, 11.647, 23.87]]}, "structure_relaxed_in_r2scan": {"lattice_angstrom": [[4.639, 9.278, 0.0], [-9.278, 4.639, 0.0], [3.983, -1.803, 39.867]], "species": ["Rh", "Rh", "Rh", "Rh", "Rh", "Rh", "Rh", "Rh", "Rh", "Rh", "Rh", "Rh", "Si", "Si", "Si", "Si", "Si", "Si", "Si", "Si", "Rh", "Rh", "Rh", "Rh", "Rh", "Rh", "Rh", "Rh", "Te", "Te", "Cd", "Te", "Te", "Cd", "Cd", "Te", "Cd", "Cd", "Te", "Te", "Te", "Te", "Te", "Cd", "Cd", "Cd", "Cd", "Cd", "Te", "Te", "Te", "Te", "Te", "Cd", "Cd", "Cd", "Cd", "Cd", "Te", "Te", "Te", "Te", "Te", "Cd", "Cd", "Cd", "Cd", "Cd", "Te", "Te", "Te", "Te", "Te", "Cd", "Cd", "Cd", "Cd", "Cd", "Te", "Te", "Te", "Te", "Te", "Cd", "Cd", "Cd", "Cd", "Cd", "Te", "Te", "Te", "Te", "Te", "Cd", "Cd", "Cd", "Te", "Te", "Te", "Te", "Cd", "Te", "Te", "Te", "Cd", "Rh", "Rh", "Rh", "Rh", "Rh", "Rh", "Rh", "Rh", "Rh", "Si", "Si", "Si", "Si", "Si", "Si", "Si", "Si", "Rh", "Rh", "Rh", "Rh", "Rh", "Rh", "Rh", "Rh", "Rh", "Rh", "Rh", "Rh", "Rh", "Rh", "Rh", "Rh", "Si", "Si", "Si", "Si", "Si", "Si", "Si", "Si", "Rh", "Rh", "Rh", "Rh", "Rh", "Rh", "Rh", "Rh", "Rh", "Rh", "Rh", "Rh", "Rh", "Rh", "Rh", "Rh", "Si", "Si", "Si", "Si", "Si", "Si", "Si", "Si", "Rh", "Rh", "Rh", "Rh", "Rh", "Rh", "Rh", "Rh", "Rh", "Rh", "Rh", "Rh", "Rh", "Rh", "Rh", "Rh", "Si", "Si", "Si", "Si", "Si", "Si", "Si", "Si", "Rh", "Rh", "Rh", "Rh"], "cartesian_positions_angstrom": [[2.834, 6.009, -15.347], [-0.697, 4.966, -15.308], [-4.276, 3.777, -15.292], [-3.061, 11.843, -15.29], [-3.961, 8.89, -14.896], [-0.531, 10.182, -14.798], [-1.628, 2.079, -14.827], [-7.513, 7.668, -14.859], [-6.586, 4.943, -14.305], [3.764, 8.365, -14.139], [-2.957, 6.315, -14.105], [0.486, 7.34, -13.926], [1.575, 9.589, -13.844], [1.266, 5.077, -13.868], [-1.769, 8.393, -13.816], [-2.464, 4.036, -13.763], [-5.271, 6.955, -13.706], [0.463, 1.118, -13.662], [-4.597, 10.933, -13.676], [-1.301, 12.159, -13.468], [-3.764, 2.297, -12.824], [-2.541, 10.302, -12.812], [-5.846, 9.136, -12.848], [-0.29, 3.627, -12.744], [-4.632, 4.892, -12.484], [-3.445, 12.999, -12.365], [-1.371, 0.943, -12.202], [-7.108, 6.544, -12.184], [-1.167, 6.198, -12.135], [2.365, 7.772, -11.941], [-4.453, 7.254, -11.004], [1.687, 4.092, -10.951], [-2.218, 3.0, -10.889], [-0.861, 10.566, -10.738], [-4.228, 10.369, -10.704], [-6.386, 4.604, -10.583], [4.521, 9.435, -9.944], [0.024, 4.673, -8.5], [-4.736, 11.734, -8.281], [-0.025, 7.331, -8.298], [-4.499, 7.583, -8.231], [-0.095, 11.591, -8.224], [0.014, 2.076, -7.804], [2.223, 6.966, -6.574], [-2.534, 2.287, -6.502], [-2.273, 6.973, -6.592], [-2.379, 11.58, -6.607], [-6.668, 6.923, -6.564], [2.32, 9.278, -4.92], [-2.32, 4.639, -4.92], [-2.32, 9.278, -4.92], [-6.959, 4.639, -4.92], [-6.959, 9.278, -4.92], [-4.639, 9.278, -3.28], [0.0, 0.0, -3.28], [0.0, 4.639, -3.28], [0.0, 9.278, -3.28], [-4.639, 4.639, -3.28], [-4.639, 11.598, -1.64], [0.0, 2.32, -1.64], [0.0, 6.959, -1.64], [0.0, 11.598, -1.64], [-4.639, 6.959, -1.64], [-2.32, 6.959, 0.0], [-2.32, 11.598, 0.0], [-6.959, 6.959, 0.0], [2.32, 6.959, 0.0], [-2.32, 2.32, 0.0], [-2.32, 9.278, 1.64], [-6.959, 4.639, 1.64], [-6.959, 9.278, 1.64], [2.32, 9.278, 1.64], [-2.32, 4.639, 1.64], [0.0, 4.639, 3.28], [0.0, 9.278, 3.28], [-4.639, 4.639, 3.28], [-4.639, 9.278, 3.28], [0.0, 0.0, 3.28], [0.0, 6.959, 4.92], [0.0, 11.598, 4.92], [-4.639, 6.959, 4.92], [-4.639, 11.598, 4.92], [0.0, 2.32, 4.92], [-6.946, 6.916, 6.634], [2.315, 6.978, 6.636], [-2.33, 2.098, 6.434], [-2.3, 7.239, 6.516], [-2.309, 11.525, 6.568], [-2.46, 4.633, 7.798], [-7.308, 4.556, 8.13], [2.597, 9.304, 8.227], [-2.422, 9.328, 8.378], [-6.844, 9.271, 8.485], [0.132, 9.496, 9.435], [-4.82, 4.645, 9.216], [-0.184, 4.414, 9.273], [0.103, 0.184, 11.392], [-5.119, 6.407, 11.367], [-1.776, 6.68, 11.5], [1.654, 7.616, 11.52], [-6.412, 9.037, 11.569], [-4.324, 2.555, 11.628], [-3.26, 10.736, 11.734], [-0.447, 3.052, 11.792], [-6.87, 4.813, 12.927], [0.971, 9.714, 12.96], [-2.432, 8.675, 13.042], [3.493, 8.182, 13.308], [-3.41, 5.853, 13.363], [-0.005, 6.941, 13.361], [-2.494, 3.074, 13.48], [-1.45, 11.426, 13.578], [0.945, 4.299, 13.614], [-4.883, 10.107, 13.641], [2.249, 6.17, 14.356], [-1.257, 4.993, 14.372], [-4.613, 3.89, 14.469], [-1.834, 0.968, 14.449], [-3.626, 11.962, 14.502], [-4.142, 7.95, 14.517], [-0.679, 9.148, 14.558], [-7.706, 7.031, 14.691], [-8.83, 4.966, 15.002], [-5.556, 6.067, 15.047], [1.519, 8.25, 15.179], [-1.909, 7.122, 15.238], [0.609, 11.093, 15.557], [-0.65, 2.974, 15.629], [-2.83, 9.957, 15.637], [-6.318, 8.794, 15.653], [0.427, 5.836, 15.984], [-6.543, 3.604, 16.005], [-3.1, 4.804, 16.046], [-5.429, 11.749, 16.051], [-4.031, 7.545, 16.858], [-7.51, 6.4, 16.932], [-0.516, 8.702, 16.92], [2.96, 9.872, 16.819], [-4.729, 9.723, 17.352], [1.045, 3.933, 17.364], [-1.235, 10.876, 17.327], [-2.414, 2.752, 17.373], [-1.858, 6.843, 17.567], [-5.326, 5.633, 17.405], [1.661, 8.008, 17.528], [-8.785, 4.479, 17.368], [-1.115, 4.628, 18.01], [-4.573, 3.445, 17.965], [2.372, 5.784, 17.991], [-3.405, 11.574, 17.942], [-2.565, 8.923, 18.733], [-6.007, 7.756, 18.748], [0.977, 10.113, 18.73], [-0.252, 1.967, 18.736], [-3.49, 5.803, 19.033], [-6.927, 4.644, 19.034], [0.065, 6.966, 19.055], [3.577, 8.173, 19.013], [-4.857, 10.106, 19.738], [0.944, 4.303, 19.776], [-1.384, 11.246, 19.742], [-2.559, 3.171, 19.791], [-4.148, 7.913, 20.32], [-7.613, 6.758, 20.295], [-0.651, 9.057, 20.255], [-1.801, 0.98, 20.314], [-1.22, 5.002, 20.416], [-4.737, 3.842, 20.378], [2.26, 6.165, 20.386], [-3.545, 11.976, 20.351], [-1.97, 7.179, 20.882], [-5.459, 6.024, 20.919], [1.54, 8.372, 20.879], [-8.909, 4.902, 20.923], [-2.898, 9.903, 21.669], [-6.304, 8.77, 21.675], [0.582, 11.063, 21.673], [-0.529, 2.959, 21.687], [-3.129, 4.849, 22.008], [-6.618, 3.682, 21.945], [0.395, 6.028, 21.995], [-5.415, 11.821, 21.888], [-4.003, 7.494, 22.683], [-7.492, 6.413, 22.7], [-0.514, 8.685, 22.606], [2.95, 9.856, 22.664], [-4.669, 9.676, 23.369], [1.105, 3.974, 23.334], [-1.312, 10.846, 23.29], [-2.462, 2.793, 23.216], [-1.822, 6.8, 23.268], [-5.33, 5.643, 23.292], [1.644, 8.01, 23.284], [-8.8, 4.555, 23.325], [-1.091, 4.665, 23.877], [-4.681, 3.458, 23.87], [2.472, 5.875, 23.844], [-3.494, 11.646, 23.848]]}}, {"contact_face": "(001)", "contact_strains_percent": [5.4, -4.6], "area_angstrom2": 107.6, "formula": "Cd35Rh100Si50Te39", "electron_barrier_eV": 0.8, "hole_barrier_eV": 0.44, "interface_energy_J_per_m2": 1.12, "rough_electron_barriers_at_the_semiconductors_upper_and_lower_faces_from_the_field_in_its_middle_eV": [0.62, 0.98], "depth_of_the_deepest_atom_whose_bonding_differs_from_the_bulks_angstrom": 3.5, "k_mesh": [4, 2, 1], "largest_force_eV_per_angstrom": 0.03, "relaxation_settled": true, "thickest_mixed_layer_angstrom": 0.0, "contact_atoms": 150, "contact_atoms_over_3.6_angstrom_from_the_semiconductors": 111, "structure_from_the_learned_potential": {"lattice_angstrom": [[4.639, 4.639, 0.0], [-13.917, 9.278, 0.0], [8.873, -2.3, 41.989]], "species": ["Rh", "Rh", "Rh", "Rh", "Rh", "Si", "Si", "Si", "Si", "Si", "Rh", "Rh", "Rh", "Rh", "Rh", "Rh", "Rh", "Rh", "Si", "Si", "Si", "Si", "Rh", "Si", "Rh", "Rh", "Rh", "Rh", "Rh", "Rh", "Cd", "Te", "Cd", "Te", "Te", "Te", "Cd", "Cd", "Cd", "Te", "Te", "Te", "Te", "Te", "Cd", "Cd", "Cd", "Cd", "Cd", "Te", "Te", "Te", "Te", "Te", "Cd", "Cd", "Cd", "Cd", "Cd", "Te", "Te", "Te", "Te", "Te", "Cd", "Cd", "Cd", "Cd", "Cd", "Te", "Te", "Te", "Te", "Te", "Cd", "Cd", "Cd", "Cd", "Cd", "Te", "Te", "Te", "Te", "Te", "Cd", "Cd", "Cd", "Cd", "Cd", "Te", "Te", "Te", "Te", "Te", "Cd", "Cd", "Cd", "Te", "Te", "Te", "Cd", "Te", "Te", "Cd", "Rh", "Rh", "Rh", "Rh", "Rh", "Rh", "Si", "Rh", "Si", "Si", "Si", "Si", "Rh", "Rh", "Rh", "Rh", "Rh", "Rh", "Rh", "Rh", "Si", "Si", "Si", "Si", "Si", "Rh", "Rh", "Rh", "Rh", "Rh", "Rh", "Rh", "Rh", "Rh", "Rh", "Si", "Si", "Si", "Si", "Si", "Rh", "Rh", "Rh", "Rh", "Rh", "Rh", "Rh", "Rh", "Rh", "Rh", "Si", "Si", "Si", "Si", "Si", "Rh", "Rh", "Rh", "Rh", "Rh", "Rh", "Rh", "Rh", "Rh", "Rh", "Si", "Si", "Si", "Si", "Si", "Rh", "Rh", "Rh", "Rh", "Rh", "Rh", "Rh", "Rh", "Rh", "Rh", "Si", "Si", "Si", "Si", "Si", "Rh", "Rh", "Rh", "Rh", "Rh", "Rh", "Rh", "Rh", "Rh", "Rh", "Si", "Si", "Si", "Si", "Si", "Rh", "Rh", "Rh", "Rh", "Rh", "Rh", "Rh", "Rh", "Rh", "Rh", "Si", "Si", "Si", "Si", "Si", "Rh", "Rh", "Rh", "Rh", "Rh"], "cartesian_positions_angstrom": [[-6.705, 8.842, -14.884], [-2.933, 7.941, -14.872], [0.69, 7.119, -14.812], [-10.375, 9.74, -14.766], [-0.161, 1.489, -14.761], [-5.466, 4.359, -14.391], [-8.31, 10.79, -14.324], [1.964, 2.382, -14.3], [-1.754, 3.264, -14.287], [-4.559, 9.739, -14.282], [-8.87, 7.389, -14.065], [2.3, 4.716, -14.039], [-1.371, 5.535, -14.055], [-5.112, 6.601, -14.007], [-12.629, 8.43, -13.959], [-6.381, 10.909, -12.91], [-10.169, 11.909, -12.829], [-7.251, 5.407, -12.834], [-6.891, 7.728, -12.807], [-3.139, 6.789, -12.807], [0.588, 5.925, -12.773], [-10.711, 8.57, -12.663], [0.266, 3.623, -12.673], [-0.371, 0.293, -12.642], [-3.436, 4.514, -12.676], [-1.07, 7.698, -12.44], [-8.594, 9.421, -12.339], [-1.935, 2.059, -12.223], [-4.851, 8.625, -12.108], [-12.184, 10.264, -11.936], [-8.921, 6.816, -11.008], [2.112, 3.3, -10.868], [-5.089, 6.042, -10.905], [-1.536, 4.248, -10.84], [-6.746, 9.755, -10.559], [-2.685, 8.657, -10.549], [-4.048, 2.802, -10.31], [-10.121, 9.818, -10.047], [-13.52, 9.384, -9.771], [-9.283, 7.434, -8.285], [-9.299, 11.732, -8.145], [-0.045, 2.398, -8.21], [-4.655, 6.371, -8.171], [0.056, 6.3, -7.945], [-6.901, 11.569, -6.586], [-2.329, 6.99, -6.629], [-6.927, 6.981, -6.657], [2.21, 2.348, -6.541], [-2.287, 2.344, -6.52], [-11.598, 9.278, -4.92], [-2.32, 9.278, -4.92], [-6.959, 9.278, -4.92], [2.32, 4.639, -4.92], [-2.32, 4.639, -4.92], [-4.639, 9.278, -3.28], [0.0, 4.639, -3.28], [-4.639, 4.639, -3.28], [-9.278, 9.278, -3.28], [0.0, 0.0, -3.28], [-9.278, 6.959, -1.64], [0.0, 6.959, -1.64], [-4.639, 6.959, -1.64], [-9.278, 11.598, -1.64], [0.0, 2.32, -1.64], [-2.32, 6.959, 0.0], [2.32, 2.32, 0.0], [-2.32, 2.32, 0.0], [-6.959, 6.959, 0.0], [-6.959, 11.598, 0.0], [-2.32, 9.278, 1.64], [2.32, 4.639, 1.64], [-2.32, 4.639, 1.64], [-6.959, 9.278, 1.64], [-11.598, 9.278, 1.64], [0.0, 4.639, 3.28], [-9.278, 9.278, 3.28], [0.0, 0.0, 3.28], [-4.639, 4.639, 3.28], [-4.639, 9.278, 3.28], [0.0, 6.959, 4.92], [-9.278, 11.598, 4.92], [0.0, 2.32, 4.92], [-4.639, 6.959, 4.92], [-9.278, 6.959, 4.92], [2.334, 2.226, 6.511], [-6.965, 6.881, 6.564], [-6.93, 11.821, 6.513], [-2.314, 2.179, 6.554], [-2.304, 6.957, 6.643], [-2.705, 4.522, 8.115], [-6.989, 9.372, 8.0], [-11.827, 9.341, 8.265], [2.507, 4.47, 8.263], [-6.976, 4.742, 8.436], [-0.143, 4.298, 8.872], [-9.352, 9.658, 9.456], [-4.916, 9.207, 9.844], [-0.211, 1.777, 10.792], [-3.584, 6.692, 10.885], [0.161, 6.564, 10.968], [-6.177, 5.468, 11.201], [-9.216, 7.24, 11.171], [-8.448, 12.205, 11.346], [1.842, 3.845, 11.378], [-9.012, 9.616, 12.208], [-5.094, 8.226, 12.466], [-2.321, 1.784, 12.51], [-1.704, 7.582, 12.559], [-12.375, 9.977, 12.56], [-10.994, 7.561, 13.029], [-6.859, 9.798, 13.038], [-7.589, 7.095, 13.226], [-4.158, 3.59, 13.205], [-10.525, 11.119, 13.191], [-0.418, 2.946, 13.197], [-3.245, 9.352, 13.246], [3.868, 4.088, 13.194], [-3.742, 5.904, 13.351], [-0.02, 5.271, 13.338], [1.594, 2.977, 14.303], [-8.502, 11.225, 14.368], [-2.181, 3.884, 14.399], [-5.005, 10.289, 14.433], [-5.899, 4.868, 14.45], [-5.516, 7.172, 14.66], [1.949, 5.275, 14.66], [-1.812, 6.202, 14.71], [-9.268, 7.984, 14.766], [-12.87, 8.92, 14.712], [-10.766, 9.854, 15.171], [-0.598, 1.582, 15.155], [-3.374, 8.046, 15.274], [-7.135, 8.962, 15.306], [0.288, 7.244, 15.351], [-3.85, 5.358, 16.166], [-0.119, 4.442, 16.075], [-7.593, 6.324, 16.131], [-6.632, 11.877, 16.191], [-10.293, 12.761, 16.084], [-5.022, 9.937, 16.776], [-5.936, 4.351, 16.76], [-8.726, 10.852, 16.71], [1.488, 2.562, 16.676], [-2.227, 3.453, 16.742], [-5.394, 7.583, 17.045], [-1.683, 6.64, 17.081], [-9.118, 8.539, 17.092], [-12.814, 9.518, 17.002], [2.05, 5.735, 16.997], [-3.26, 8.864, 18.025], [-4.181, 3.263, 18.068], [-6.975, 9.774, 18.048], [-10.686, 10.75, 18.0], [-0.463, 2.377, 17.995], [-3.641, 6.535, 18.376], [0.096, 5.554, 18.32], [-7.345, 7.43, 18.351], [-11.076, 8.426, 18.363], [3.802, 4.661, 18.302], [-9.44, 6.443, 18.933], [-5.722, 5.506, 18.928], [-8.505, 12.033, 18.881], [1.702, 3.678, 18.89], [-2.012, 4.578, 18.928], [-5.254, 8.312, 19.834], [-1.565, 7.399, 19.84], [-8.983, 9.27, 19.841], [-12.668, 10.176, 19.802], [-2.461, 1.812, 19.801], [-3.164, 9.314, 20.388], [-4.095, 3.73, 20.401], [-6.87, 10.226, 20.396], [-10.573, 11.176, 20.357], [-0.375, 2.817, 20.355], [-3.717, 6.059, 20.706], [0.001, 5.15, 20.678], [-7.425, 7.003, 20.698], [-11.133, 7.912, 20.68], [3.718, 4.221, 20.657], [-4.916, 10.401, 21.717], [-5.851, 4.838, 21.717], [-8.625, 11.345, 21.702], [1.582, 2.982, 21.675], [-2.13, 3.893, 21.698], [-5.474, 7.165, 22.028], [-1.757, 6.225, 22.014], [-9.181, 8.091, 22.018], [-12.888, 9.034, 21.989], [1.963, 5.314, 21.991], [-3.375, 8.149, 22.576], [0.336, 7.224, 22.572], [-7.082, 9.082, 22.58], [-10.782, 10.003, 22.538], [-0.58, 1.662, 22.552], [-3.837, 5.371, 23.487], [-0.125, 4.462, 23.458], [-7.548, 6.298, 23.497], [-6.609, 11.885, 23.479], [-10.33, 12.841, 23.438], [-4.998, 9.932, 24.054], [-5.934, 4.373, 24.045], [-8.689, 10.883, 24.031], [1.493, 2.551, 24.016], [-2.22, 3.46, 24.046], [-5.372, 7.604, 24.382], [-1.671, 6.676, 24.359], [-9.086, 8.551, 24.373], [-12.79, 9.486, 24.336], [2.049, 5.76, 24.348], [-3.233, 8.825, 25.366], [-4.181, 3.282, 25.341], [-6.958, 9.792, 25.362], [-10.657, 10.761, 25.279], [-0.453, 2.398, 25.339], [-3.616, 6.517, 25.679], [0.082, 5.587, 25.631], [-7.331, 7.463, 25.643], [-11.032, 8.415, 25.644], [3.815, 4.692, 25.628], [-9.397, 6.427, 26.226], [-5.71, 5.509, 26.235], [-8.491, 12.059, 26.225], [1.736, 3.669, 26.254], [-2.051, 4.628, 26.261]]}, "structure_relaxed_in_r2scan": {"lattice_angstrom": [[4.639, 4.639, 0.0], [-13.917, 9.278, 0.0], [8.873, -2.32, 42.033]], "species": ["Rh", "Rh", "Rh", "Rh", "Rh", "Si", "Si", "Si", "Si", "Si", "Rh", "Rh", "Rh", "Rh", "Rh", "Rh", "Rh", "Rh", "Si", "Si", "Si", "Si", "Rh", "Si", "Rh", "Rh", "Rh", "Rh", "Rh", "Rh", "Cd", "Te", "Cd", "Te", "Te", "Te", "Cd", "Cd", "Cd", "Te", "Te", "Te", "Te", "Te", "Cd", "Cd", "Cd", "Cd", "Cd", "Te", "Te", "Te", "Te", "Te", "Cd", "Cd", "Cd", "Cd", "Cd", "Te", "Te", "Te", "Te", "Te", "Cd", "Cd", "Cd", "Cd", "Cd", "Te", "Te", "Te", "Te", "Te", "Cd", "Cd", "Cd", "Cd", "Cd", "Te", "Te", "Te", "Te", "Te", "Cd", "Cd", "Cd", "Cd", "Cd", "Te", "Te", "Te", "Te", "Te", "Cd", "Cd", "Cd", "Te", "Te", "Te", "Cd", "Te", "Te", "Cd", "Rh", "Rh", "Rh", "Rh", "Rh", "Rh", "Si", "Rh", "Si", "Si", "Si", "Si", "Rh", "Rh", "Rh", "Rh", "Rh", "Rh", "Rh", "Rh", "Si", "Si", "Si", "Si", "Si", "Rh", "Rh", "Rh", "Rh", "Rh", "Rh", "Rh", "Rh", "Rh", "Rh", "Si", "Si", "Si", "Si", "Si", "Rh", "Rh", "Rh", "Rh", "Rh", "Rh", "Rh", "Rh", "Rh", "Rh", "Si", "Si", "Si", "Si", "Si", "Rh", "Rh", "Rh", "Rh", "Rh", "Rh", "Rh", "Rh", "Rh", "Rh", "Si", "Si", "Si", "Si", "Si", "Rh", "Rh", "Rh", "Rh", "Rh", "Rh", "Rh", "Rh", "Rh", "Rh", "Si", "Si", "Si", "Si", "Si", "Rh", "Rh", "Rh", "Rh", "Rh", "Rh", "Rh", "Rh", "Rh", "Rh", "Si", "Si", "Si", "Si", "Si", "Rh", "Rh", "Rh", "Rh", "Rh", "Rh", "Rh", "Rh", "Rh", "Rh", "Si", "Si", "Si", "Si", "Si", "Rh", "Rh", "Rh", "Rh", "Rh"], "cartesian_positions_angstrom": [[-6.711, 8.865, -14.9], [-2.917, 7.945, -14.889], [0.689, 7.147, -14.82], [-10.392, 9.779, -14.781], [-0.145, 1.456, -14.834], [-5.469, 4.408, -14.414], [-8.314, 10.796, -14.314], [1.933, 2.441, -14.343], [-1.747, 3.225, -14.243], [-4.545, 9.752, -14.264], [-8.84, 7.415, -14.071], [2.303, 4.788, -14.047], [-1.378, 5.532, -14.082], [-5.097, 6.65, -14.001], [-12.618, 8.449, -13.97], [-6.359, 10.887, -12.926], [-10.196, 11.934, -12.878], [-7.228, 5.439, -12.826], [-6.874, 7.771, -12.808], [-3.114, 6.798, -12.813], [0.586, 5.928, -12.788], [-10.691, 8.533, -12.699], [0.263, 3.63, -12.72], [-0.363, 0.332, -12.678], [-3.428, 4.541, -12.654], [-1.031, 7.7, -12.468], [-8.629, 9.453, -12.312], [-1.963, 2.037, -12.148], [-4.829, 8.662, -12.068], [-12.16, 10.228, -11.955], [-8.907, 6.795, -11.018], [2.108, 3.245, -10.865], [-5.106, 6.123, -10.878], [-1.544, 4.229, -10.817], [-6.762, 9.725, -10.55], [-2.618, 8.615, -10.557], [-4.078, 2.861, -10.269], [-10.139, 9.782, -9.998], [-13.501, 9.399, -9.75], [-9.306, 7.394, -8.285], [-9.292, 11.746, -8.136], [-0.052, 2.4, -8.181], [-4.659, 6.139, -8.12], [0.041, 6.259, -7.95], [-6.923, 11.569, -6.564], [-2.34, 7.006, -6.643], [-6.91, 6.984, -6.664], [2.226, 2.349, -6.534], [-2.325, 2.351, -6.513], [-11.598, 9.278, -4.92], [-2.32, 9.278, -4.92], [-6.959, 9.278, -4.92], [2.32, 4.639, -4.92], [-2.32, 4.639, -4.92], [-4.639, 9.278, -3.28], [0.0, 4.639, -3.28], [-4.639, 4.639, -3.28], [-9.278, 9.278, -3.28], [0.0, 0.0, -3.28], [-9.278, 6.959, -1.64], [0.0, 6.959, -1.64], [-4.639, 6.959, -1.64], [-9.278, 11.598, -1.64], [0.0, 2.32, -1.64], [-2.32, 6.959, 0.0], [2.32, 2.32, 0.0], [-2.32, 2.32, 0.0], [-6.959, 6.959, 0.0], [-6.959, 11.598, 0.0], [-2.32, 9.278, 1.64], [2.32, 4.639, 1.64], [-2.32, 4.639, 1.64], [-6.959, 9.278, 1.64], [-11.598, 9.278, 1.64], [0.0, 4.639, 3.28], [-9.278, 9.278, 3.28], [0.0, 0.0, 3.28], [-4.639, 4.639, 3.28], [-4.639, 9.278, 3.28], [0.0, 6.959, 4.92], [-9.278, 11.598, 4.92], [0.0, 2.32, 4.92], [-4.639, 6.959, 4.92], [-9.278, 6.959, 4.92], [2.329, 2.232, 6.507], [-6.965, 6.884, 6.564], [-6.932, 11.833, 6.503], [-2.322, 2.24, 6.558], [-2.311, 6.927, 6.634], [-2.751, 4.542, 8.165], [-7.004, 9.385, 7.969], [-11.833, 9.347, 8.256], [2.494, 4.492, 8.238], [-7.004, 4.743, 8.417], [-0.165, 4.308, 8.836], [-9.361, 9.65, 9.434], [-4.968, 9.276, 9.846], [-0.232, 1.79, 10.736], [-3.636, 6.809, 10.91], [0.201, 6.557, 10.942], [-6.176, 5.407, 11.188], [-9.185, 7.259, 11.198], [-8.456, 12.209, 11.34], [1.884, 3.823, 11.326], [-9.008, 9.648, 12.185], [-5.201, 8.244, 12.478], [-2.308, 1.762, 12.478], [-1.636, 7.538, 12.53], [-12.41, 10.009, 12.508], [-10.997, 7.623, 13.071], [-6.874, 9.902, 13.025], [-7.567, 6.938, 13.224], [-4.13, 3.636, 13.2], [-10.546, 11.092, 13.196], [-0.416, 2.935, 13.171], [-3.269, 9.243, 13.232], [3.855, 4.085, 13.209], [-3.74, 5.967, 13.375], [0.007, 5.234, 13.306], [1.586, 2.943, 14.299], [-8.524, 11.231, 14.364], [-2.167, 3.882, 14.387], [-4.994, 10.278, 14.434], [-5.896, 4.805, 14.443], [-5.519, 7.123, 14.663], [1.96, 5.247, 14.639], [-1.778, 6.19, 14.688], [-9.26, 7.982, 14.746], [-12.85, 8.934, 14.692], [-10.765, 9.896, 15.222], [-0.591, 1.563, 15.152], [-3.383, 8.051, 15.31], [-7.135, 8.938, 15.246], [0.31, 7.211, 15.334], [-3.849, 5.348, 16.155], [-0.097, 4.437, 16.061], [-7.589, 6.281, 16.127], [-6.623, 11.862, 16.177], [-10.298, 12.764, 16.088], [-5.016, 9.93, 16.771], [-5.92, 4.338, 16.761], [-8.71, 10.847, 16.708], [1.5, 2.544, 16.67], [-2.206, 3.458, 16.731], [-5.408, 7.577, 17.05], [-1.664, 6.612, 17.079], [-9.098, 8.509, 17.093], [-12.809, 9.483, 17.024], [2.061, 5.724, 17.006], [-3.246, 8.858, 18.034], [-4.158, 3.263, 18.058], [-6.966, 9.78, 18.048], [-10.669, 10.746, 17.997], [-0.448, 2.391, 17.993], [-3.638, 6.517, 18.362], [0.108, 5.538, 18.326], [-7.344, 7.417, 18.361], [-11.07, 8.402, 18.359], [3.802, 4.666, 18.32], [-9.445, 6.446, 18.952], [-5.722, 5.516, 18.942], [-8.508, 12.025, 18.917], [1.711, 3.675, 18.912], [-2.003, 4.579, 18.946], [-5.249, 8.316, 19.824], [-1.557, 7.395, 19.822], [-8.983, 9.267, 19.826], [-12.67, 10.174, 19.796], [-2.456, 1.817, 19.802], [-3.164, 9.318, 20.392], [-4.087, 3.718, 20.404], [-6.878, 10.223, 20.4], [-10.58, 11.17, 20.365], [-0.369, 2.814, 20.363], [-3.704, 6.069, 20.713], [0.01, 5.166, 20.703], [-7.418, 7.024, 20.725], [-11.129, 7.934, 20.708], [3.723, 4.234, 20.69], [-4.92, 10.387, 21.709], [-5.841, 4.818, 21.699], [-8.633, 11.326, 21.7], [1.585, 2.968, 21.684], [-2.122, 3.878, 21.704], [-5.461, 7.168, 22.029], [-1.748, 6.232, 22.025], [-9.174, 8.095, 22.036], [-12.883, 9.035, 22.009], [1.971, 5.314, 22.016], [-3.364, 8.143, 22.583], [0.343, 7.222, 22.604], [-7.086, 9.094, 22.617], [-10.778, 9.995, 22.576], [-0.576, 1.662, 22.588], [-3.824, 5.363, 23.482], [-0.122, 4.462, 23.469], [-7.535, 6.303, 23.476], [-6.608, 11.877, 23.473], [-10.317, 12.824, 23.456], [-4.99, 9.95, 24.072], [-5.918, 4.383, 24.054], [-8.68, 10.87, 24.054], [1.493, 2.572, 24.049], [-2.214, 3.469, 24.08], [-5.369, 7.6, 24.384], [-1.672, 6.666, 24.388], [-9.088, 8.522, 24.406], [-12.796, 9.491, 24.358], [2.048, 5.756, 24.377], [-3.217, 8.853, 25.351], [-4.186, 3.312, 25.374], [-6.942, 9.812, 25.401], [-10.653, 10.757, 25.302], [-0.444, 2.413, 25.384], [-3.617, 6.529, 25.703], [0.079, 5.594, 25.665], [-7.325, 7.463, 25.657], [-11.038, 8.394, 25.662], [3.812, 4.695, 25.666], [-9.37, 6.409, 26.287], [-5.715, 5.552, 26.283], [-8.504, 12.088, 26.241], [1.753, 3.673, 26.294], [-2.054, 4.648, 26.309]]}}], "notes_on_the_results": {"notes": ["in cell 1 the two interfaces together are rich in the semiconductor's anions, as the search could choose among a face's endings and add atoms; a real contact with fewer to draw on could have another barrier", "the search could add or remove atoms at the chemical potentials given, as if from a reservoir, and the interface energy includes what that gained; had the two crystals been their only source, with pure elements left over, the same cells would give 1.41 J/m², or less if those elements reacted in turn", "the calculated gap is 0.2 to 0.4 eV narrower than the measured one"]}, "run_times": ["structure search with the learned potential PET-MAD, 2 runs (198 to 224 atoms): 1,122 to 1,297 s each on 16 vCPUs (AMD EPYC, Intel Xeon).", "r²SCAN relaxation in our DFT code, 2 runs (198 to 224 atoms): 199 to 329 s each on 60 vCPUs (AMD EPYC).", "r²SCAN single point in our DFT code (198 atoms): 2,208 s on 60 vCPUs (Intel Xeon).", "r²SCAN single point in our DFT code (224 atoms): 206 s on 60 vCPUs (AMD EPYC)."]}